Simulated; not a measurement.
{"formula": "NdMnPO", "space_group": "P4/nmm", "property": "dielectric response", "method": {"name": "r²SCAN finite displacements for the vibrations and the Born charges, by forces and Berry phases, and HSE06 perturbation theory for the electronic permittivity, at 0 K, in its magnetic order", "program": "our DFT code", "known_error": "In our tests of this method on magnetic insulators in which HSE06 gave a value, most of them with a U, the electronic permittivity was typically 5% from the measured one (12 crystals, whose mean errors reached 10%), and the static one typically 7% (15, many measured at room temperature, whose mean errors reached 21%), but no tested crystal had 4f in the core."}, "notes": ["Perturbation theory here doesn't take r²SCAN with spin, so the electronic permittivity is HSE06's, on the same structure.", "The indices and the reflectance, at normal incidence, hold well below the gap and above the vibrations, and the polarisability is by Clausius and Mossotti's relation. A single permittivity is a mean over directions, and the single index and the reflectance follow from the mean electronic permittivity. The principal indices are listed lowest first, and the birefringence is their spread.", "Tensors have x along a and y in the plane of a and b, and a Born tensor is that of the atom at its site's listed position, with a row for each direction of the field.", "The listed frequencies are harmonic, at Γ and transverse, with each degenerate set given once. Stability away from Γ wasn't calculated.", "The remaining notes are on the crystal's structure and ground state.", "Nd is calculated as trivalent, with its 4f electrons held in the core, so their moment and levels are left out. Its PAW file is pslibrary's, regenerated with an added f projector that was set by agreement with VASP.", "r²SCAN can choose the wrong magnetic order, or give one to a crystal that really has none."], "caution": "Some of these results are doubtful; see the notes after them.", "structure": {"origin_choice": 2, "cell": {"a": 4.005, "c": 8.728}, "sites": [["Nd", "2c", 0.25, 0.25, 0.3634], ["Mn", "2a", 0.75, 0.25, 0], ["P", "2c", 0.25, 0.25, 0.8416], ["O", "2b", 0.75, 0.25, 0.5]], "relaxed_in": "r²SCAN", "starting_structure": "a calculated one from the Materials Project"}, "values": {"static_permittivity": 18.7, "electronic_permittivity": 7.75, "ionic_permittivity": 10.9, "refractive_index": 2.78, "principal_refractive_indices": [2.477, 2.925, 2.925], "birefringence": 0.448, "reflectance_below_the_gap": 0.222, "electronic_polarisability_Å3_per_formula_unit": 11.6, "static_permittivity_tensor": [[21.3, 0, 0], [0, 21.3, 0], [0, 0, 13.5]], "electronic_permittivity_tensor": [[8.56, 0, 0], [0, 8.56, 0], [0, 0, 6.14]], "born_charges_e": [{"site": "Nd", "mean": 4.55, "tensor": [[4.47, 0, 0], [0, 4.47, 0], [0, 0, 4.7]]}, {"site": "Mn", "mean": 0.86, "tensor": [[1.24, 0, 0], [0, 1.24, 0], [0, 0, 0.09]]}, {"site": "P", "mean": -2.24, "tensor": [[-2.65, 0, 0], [0, -2.65, 0], [0, 0, -1.41]]}, {"site": "O", "mean": -3.17, "tensor": [[-3.06, 0, 0], [0, -3.06, 0], [0, 0, -3.38]]}], "infrared_active_frequencies_cm-1": [64, 110, 292, 319, 360, 468], "permittivity_that_each_adds": [4.46, 1.31, 1.79, 0.4, 2.23, 0.74], "other_optical_frequencies_cm-1": [122, 166, 172, 190, 283, 290, 354, 495], "highest_polar_longitudinal_frequency_cm-1": 556}, "ground_state": {"method": "r²SCAN", "program": "our DFT code", "energy_above_hull_meV_per_atom": 0, "magnetic_order_without_4f_moments": "antiferromagnetic"}, "notes_on_the_results": {"notes": ["Of the 10.9 that the ions add to the mean permittivity, 4.46 comes from the vibration at 64 cm⁻¹ (kinetic energy 45% Mn, 33% Nd and 20% P), 2.23 from that at 360 cm⁻¹ (91% O) and 1.79 from that at 292 cm⁻¹ (67% P and 32% Mn). The polar vibrations' mean frequency, weighted by what each adds and taken over inverse squares, is 93 cm⁻¹.", "The lowest optical vibration's kinetic energy is 45% Mn, 33% Nd and 20% P, and the highest one's 99% O.", "Where the gap without exact exchange is narrow or closed, as it is here, HSE06's electronic permittivity can be far off.", "Whether it has a gap depends on its magnetic state, since it is a metal in at least one other that was tried.", "The structure's symmetry forbids piezoelectricity.", "For comparison, the crystal was relaxed again and calculated wholly in PBEsol, with a U of 3.9 eV on Mn. Its volume there is 0.9% larger. Its gap on the k-mesh is then 1.22 eV. That gives a mean electronic permittivity of 8.84 and a static one of 21.0, with the lowest vibration at 61 cm⁻¹. That relaxation, and any run in PBEsol with phonons or Berry phases, count in this record's times, but not in its values.", "The remaining notes are on the crystal's structure and ground state.", "Without a U, the gap in r²SCAN of a compound with moments on an open d shell can be several times too narrow."]}, "run_times": {"this_property": ["Our DFT code, r²SCAN finite-difference Γ-point phonons with their ground state (8 atoms, 192 k-points, spin-polarised): 2.8 min on 16 vCPUs (Intel Xeon).", "Our DFT code, r²SCAN single point with Berry-phase polarisation, 7 runs (8 atoms, 405 k-points, spin-polarised): 41 to 62 s each on 4 vCPUs (Intel Xeon), summing to 6.5 min.", "Our DFT code, r²SCAN single point with Berry-phase polarisation, 4 runs (8 atoms, 405 k-points, spin-polarised): 17 to 48 s each on 16 vCPUs (Intel Xeon), summing to 2.1 min.", "Our DFT code, HSE06 single point (8 atoms, 64 k-points, spin-polarised): 2.4 min on 16 vCPUs (Intel Xeon).", "Our DFT code, HSE06 DFPT permittivity and Born charges with their ground state (8 atoms, 64 k-points, 240-point k-mesh for the field's response in a reduced basis, 1,296-point k-mesh for the sum of the electric susceptibility, 3×3×3 k-mesh for the exact exchange in that response, spin-polarised): 28 min on 32 vCPUs (Intel Xeon).", "Our DFT code, PBEsol+U single point, 2 runs (8 atoms, spin-polarised): 14 s (64 k-points) and 55 s (294 k-points) on 4 vCPUs (Intel Xeon).", "Our DFT code, PBEsol+U relaxation (8 atoms, 64 k-points, spin-polarised, 8 steps): 77 s on 4 vCPUs (Intel Xeon).", "Our DFT code, PBEsol+U single point with band energies, 3 runs (8 atoms, 294 k-points, spin-polarised): from 55 s (bands at 22 k-points) to 76 s (bands at 64 k-points) on 4 vCPUs (Intel Xeon), summing to 3.1 min.", "Our DFT code, PBEsol+U DFPT Γ-point phonons, permittivity and Born charges with their ground state (8 atoms, 192 k-points, 864-point k-mesh for the field's response in a reduced basis, 1,568-point k-mesh for the sum of the electric susceptibility, spin-polarised): 5.0 min on 16 vCPUs (Intel Xeon).", "Together these used 19 vCPU-hours."]}}